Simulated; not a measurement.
{"formula": "LiTlS", "space_group": "P4/nmm", "property": "point defect", "of": {"defect": "Ni on Li's site"}, "method": {"name": "r²SCAN+rVV10 supercell at one k-point, searched from several starting structures in PBEsol, corrected for its size, and set against HSE06's band edges", "program": "VASP 6.6.1, with our DFT code for the band edges and the permittivity, and pydefect 0.10.1 for the correction", "known_error": "Twenty-nine levels of Ti to Cu, nearly all in tetrahedral semiconductors, were 0.2 eV from measured ones on average, but both in gaps of over 3.5 eV were 0.8 too high; formation energies were 0.5 eV off for Schottky and Frenkel pairs, nearly all in halides, and a like calculation of neutral oxygen vacancies was 0.8 eV off."}, "notes": ["Charges from +3 to −1 were calculated, in a supercell of 48 atoms whose images lie 11.1 Å apart. There, at one mean-value k-point, away from Γ, VASP relaxed 24 defect structures with PBEsol, and then, with r²SCAN+rVV10, the best at each charge that the defect held. A relaxation stops, often at its first step in the second functional, once it is predicted to gain under 4 meV more in the first or 8 meV in the second, and that gain is counted. One that runs out of steps may have up to 50 meV left. The size correction (after Kumagai and Oba) uses a static permittivity of 12 to 83 by axis.", "Where Ni has a partly filled d or f shell, its levels are less sure, since r²SCAN misplaces such a shell.", "The remaining notes are on the crystal's structure and ground state.", "The gap in r²SCAN+rVV10 is typically 20 to 30% too narrow, by our tests.", "With spin–orbit coupling a gap in r²SCAN+rVV10 is usually too narrow, so it needn't be nearer the real one than the gap without."], "caution": "Some of these results are doubtful; see the notes after them.", "values": {"host_band_gap_eV": 1.51, "stable_charges": [2, 1, 0, -1], "transition_levels": [{"charges": "+2/+1", "above_valence_band_eV": 0.32, "below_conduction_band_eV": 1.19}, {"charges": "+1/0", "above_valence_band_eV": 1.13, "below_conduction_band_eV": 0.38}, {"charges": "0/-1", "above_valence_band_eV": 1.49, "below_conduction_band_eV": 0.02}], "formation_energy_with_fermi_level_at_valence_band_top_eV": {"+3": -0.45, "+2": -0.97, "+1": -0.66, "0": 0.48, "-1": 1.97}, "formation_energy_with_fermi_level_in_mid_gap_eV": 0.1, "growth_for_these_energies": {"favours_the_defect": "most", "chemical_potentials_from_elements_at_0_K_eV": {"Ni": -0.08, "Li": -1.77}, "in_equilibrium_with": ["the phases into which the crystal would decompose, in its place", "solid Li₂S from the Materials Project", "solid Tl₂S from the Materials Project", "solid Ni₃S₂ from the Materials Project", "solid Ni₃Tl₂S₂ from the Materials Project"]}, "unpaired_electrons": {"+2": 3, "+1": 2, "0": 1, "-1": 0}, "capture_of_a_carrier": {"charge_before": 0, "captures": "hole", "zero_phonon_line_eV": 1.13, "relaxation_energy_eV": 0.91, "mean_phonon_energy_meV": 18, "huang_rhys_factor": 51.1, "classical_barrier_to_nonradiative_capture_eV": 0.01, "emission_peak_if_radiative_eV": null, "emission_width_at_300_K_eV": null}}, "structure": {"origin_choice": 2, "cell": {"a": 3.919, "c": 8.35}, "sites": [["Li", "2a", 0.75, 0.25, 0], ["Tl", "2c", 0.25, 0.25, 0.3427], ["S", "2c", 0.25, 0.25, 0.8288]], "relaxed_in": "r²SCAN+rVV10", "starting_structure": "a calculated one, made by putting other elements into a structure from the Materials Project or the Crystallography Open Database and relaxing it with the learned potential PET-OMat"}, "ground_state": {"method": "r²SCAN+rVV10", "program": "our DFT code", "energy_above_hull_meV_per_atom": 34, "magnetic_order": "none"}, "notes_on_the_results": {"notes": ["Aligned by the mean electrostatic potential, HSE06's valence-band top lies 0.24 eV below r²SCAN+rVV10's, and its conduction-band bottom 0.06 eV above r²SCAN+rVV10's, whose gap is 1.21 eV with the supercell's settings. These values leave out spin–orbit coupling, which narrows the ground state's gap by 0.15 eV. Unless it is said below, a deep level stays put while those edges move, so its depth changes by that edge's shift.", "At a charge of +1, with two unpaired electrons and 78% of the atoms' spin on one Ni, it has 4 S at 2.30 to 2.32 Å and 4 Li at 2.77 to 2.84 Å, where Li had 4 S at 2.43 Å and 4 Li at 2.77 Å. At a charge of 0, with one unpaired electron and 84% of the atoms' spin on one Ni, it has 3 S at 2.24 to 2.31 Å and 2 Li at 2.62 Å, where Li had 4 S at 2.43 Å and 4 Li at 2.77 Å (of which 2 Li are now 3.05 Å away and 1 S is now 3.35 Å away), and lies 0.7 Å off the site. At a charge of +2, with three unpaired electrons and 60% of the atoms' spin on one Ni, it has 4 S at 2.25 Å and 4 Li at 2.83 Å, where Li had 4 S at 2.43 Å and 4 Li at 2.77 Å. At a charge of −1, it has 3 S at 2.21 to 2.51 Å, 1 Tl at 2.68 Å and 2 Li at 2.76 Å, where Li had 4 S at 2.43 Å and 4 Li at 2.77 Å (of which 2 Li are now 2.97 Å away and 1 S is now 3.38 Å away), and lies 0.9 Å off the site.", "These energies put the crystal 34 meV per atom above its competing phases of other formulas, so it is taken as level with them, which narrows the chemical potentials' range or fixes them.", "At a charge of 0 the defect can capture a hole from the valence-band top, which frees 1.13 eV. The atoms then move, by 7.9 amu^½ Å in mass-weighted distance, and give 0.91 eV to phonons, so the emission peaks at 0.22 eV. Of that relaxation, 0.20 eV is the correction for the cell's size, mostly for the ions' polarisation beyond it. The motion and its forces are only those within the cell. By the forces that set off that motion, the phonons' mean energy is 18 meV, and so the Huang–Rhys factor is 51. That makes the band 0.30 eV wide at half its height in the cold, and 0.52 eV at 300 K. The two states' parabolas cross 0.01 eV up, which is the classical barrier to capture without light. Any error in HSE06's gap passes into these energies. Stiff modes rule the phonons' mean energy, so the Huang–Rhys factor is a lower bound. This isn't the light of a transition within Ni's own d or f shells, which wasn't calculated. By these energies so much of what the capture frees goes to phonons that it would hardly give light, so its peak and width are only for information. In our tests in GaN, this method's emission peaks were 0.15 to 0.9 eV too low.", "With the Fermi level less than 0.66 eV above the valence-band top its energy is below zero, so it would form until it had pushed the Fermi level back.", "At a charge of +3, where it isn't stable, the last carriers may be the band's own, which only so small a cell holds near the defect. The level (0/−1) lies inside r²SCAN's own conduction band, and would leave the gap if it moved with that edge to HSE06's. The level (0/−1) lies so near the conduction-band bottom that the charge −1 may not be stable. Only the nearest neighbours are listed, so longer bonds may be left out."]}, "run_times": {"this_property": ["Our DFT code, r²SCAN single point, 2 runs (6 atoms): 5 s (64 k-points) and 7 s (294 k-points) on 4 vCPUs (Intel Xeon).", "Our DFT code, r²SCAN single point with band energies, 4 runs (6 atoms): from 5 s (64 k-points, bands at 20 k-points) to 8 s (64 k-points, bands at 64 k-points) on 4 vCPUs (Intel Xeon), summing to 24 s.", "Our DFT code, HSE06 single point with band energies (6 atoms, 128 k-points, bands at 4 k-points): 35 s on 16 vCPUs (Intel Xeon).", "Our DFT code, r²SCAN DFPT Γ-point phonons, permittivity and Born charges with their ground state (6 atoms, 128 k-points, further k-points of its own for the field's response): 31 s on 16 vCPUs (Intel Xeon).", "Our DFT code, r²SCAN DFPT Γ-point phonons with their ground state (6 atoms, 432 k-points): 33 s on 16 vCPUs (Intel Xeon).", "pydefect, finite-size charge corrections, 27 runs: 2 to 4 s each on 4 vCPUs (AMD EPYC), summing to 66 s.", "Its runs, timed or not, include those on the perfect crystal, and any on an element, but not those behind its hull of competing phases."]}}